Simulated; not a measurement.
{"formula": "HfS2", "space_group": "R-3m", "property": "point defect", "of": {"defect": "Al on Hf's site"}, "method": {"name": "DD-RSH-CAM supercell at one k-point, with the atoms held where r²SCAN+rVV10 left them after a search in PBEsol, and corrected for its size", "program": "VASP 6.6.1, with our DFT code for the band gap and the permittivities, and pydefect 0.10.1 for the correction", "known_error": "Four deep acceptors' levels were 0.4 to 1.2 eV deeper than measured."}, "notes": ["Charges from +1 to −1 were calculated, in a supercell of 48 atoms whose images lie 9.6 Å apart. There, at one mean-value k-point, away from Γ, VASP relaxed eight defect structures with PBEsol, and then, with r²SCAN+rVV10, the best at each charge that the defect held. A relaxation stops, often at its first step in the second functional, once it is predicted to gain under 4 meV more in the first or 8 meV in the second, and that gain is counted. One that runs out of steps may have up to 50 meV left. The size correction (after Kumagai and Oba) uses a static permittivity of 5 to 36 by axis.", "VASP then ran DD-RSH-CAM on four of the defect's structures and on the perfect cell, with the atoms held. Those are the states that were stable in r²SCAN or might become so, and the hybrid hasn't tested any other charge. The valence-band top is the perfect cell's highest level, moved by r²SCAN's step from its k-point to the true top, and the gap of 2.1 eV is DD-RSH-CAM's by our DFT code. These values leave out spin–orbit coupling, which hardly changes the ground state's gap. DD-RSH-CAM's share of exact exchange falls from 100% at short range to 14% at long range, which is the inverse of the crystal's electronic permittivity, and is half way between at 0.4 Å. Where a band edge is made of d levels whose shell isn't full, DD-RSH-CAM's gap can be far too wide: by 1 to 3 eV in the monoxides from MnO to NiO (Liu et al., 2020, J. Phys.: Condens. Matter 32, 015502). In our tests it is 0.7 eV too wide in TiO₂, whose shell is empty, and in LiCoO₂, whose cobalt has no moment, it is 6.5 eV where HSE06 gives 4.2.", "Only the nearest neighbours are listed, so longer bonds may be left out.", "The remaining notes are on the crystal's structure and ground state.", "The gap in r²SCAN+rVV10 is typically 20 to 30% too narrow, by our tests."], "caution": "Some of these results are doubtful; see the notes after them.", "structure": {"cell": {"a": 3.632, "c": 35.655}, "sites": [["Hf", "6c", 0, 0, 0.0824], ["S", "6c", 0, 0, 0.2106], ["S", "6c", 0, 0, 0.3755]], "relaxed_in": "r²SCAN+rVV10", "starting_structure": "a calculated one from the Alexandria database"}, "values": {"host_band_gap_eV": 2.06, "stable_charges": [1, -1], "further_charges_may_be_stable": true, "transition_levels": [{"charges": "+1/-1", "above_valence_band_eV": 0.41, "below_conduction_band_eV": 1.64}]}, "ground_state": {"method": "r²SCAN+rVV10", "program": "our DFT code", "energy_above_hull_meV_per_atom": 0, "magnetic_order": "none"}, "notes_on_the_results": {"notes": ["As the Fermi level rises through the gap, the defect's charge goes from +1 to −1. (+1/−1) lies 0.41 eV above the valence-band top and 1.64 eV below the conduction-band bottom. It takes more than one electron at once (negative U), and there the charge 0 lies 0.12 eV higher.", "Counting from the valence-band top, the study from r²SCAN+rVV10's energies, in HSE06's gap of 1.8 eV, has (0/−1) at 0.25 eV. That puts (0/−1) 1.57 eV below HSE06's conduction-band bottom. That study's energy at a charge of 0 isn't plain r²SCAN's, whose self-interaction tends to spread a carrier. The trapped hole's energy is taken from its orbital, as calculated in the same structure without that carrier.", "At a charge of −1, it has 6 S at 2.45 to 2.48 Å, where Hf had 6 S at 2.54 Å. At a charge of +1, it has 6 S at 2.29 to 2.50 Å, where Hf had 6 S at 2.54 Å, and lies 0.5 Å off the site.", "No starting structure put a second hole into the first one's distortion, so a state with two may lie lower than any here, which would deepen its level or add one."]}, "run_times": {"this_property": ["Our DFT code, r²SCAN DFPT permittivity and Born charges with their ground state (6 atoms, 128 k-points, further k-points of its own for the field's response): 44 s on 4 vCPUs (AMD EPYC).", "Our DFT code, RPA@r²SCAN dielectric matrix at one q-point with its ground state (6 atoms, 16 k-points, 1,219 empty bands, 150 eV screening cutoff): 18 s on 16 vCPUs (AMD EPYC).", "Our DFT code, DD-RSH-CAM single point (6 atoms, 128 k-points): 29 s on 16 vCPUs (AMD EPYC).", "Our DFT code, DD-RSH-CAM's screened stand-in single point with band energies, 2 runs (6 atoms, 128 k-points): 39 s (bands at 1 k-point) and 54 s (bands at 2 k-points) on 16 vCPUs (AMD EPYC).", "Our DFT code, r²SCAN single point, 2 runs (6 atoms): 6 s (100 k-points) and 9 s (338 k-points) on 4 vCPUs (AMD EPYC).", "Our DFT code, r²SCAN single point with band energies, 4 runs (6 atoms): from 6 s (100 k-points, bands at 39 k-points) to 9 s (100 k-points, bands at 61 k-points) on 4 vCPUs (AMD EPYC), summing to 29 s.", "Our DFT code, HSE06 single point with band energies, 2 runs (6 atoms, 128 k-points): 23 s (bands at 1 k-point) and 40 s (bands at 2 k-points) on 16 vCPUs (AMD EPYC).", "Our DFT code, r²SCAN DFPT Γ-point phonons, permittivity and Born charges with their ground state (6 atoms, 128 k-points, further k-points of its own for the field's response): 25 s on 16 vCPUs (AMD EPYC).", "pydefect, finite-size charge corrections, 14 runs: 2 to 6 s each on 4 vCPUs, summing to 52 s.", "Its runs, timed or not, include those on the perfect crystal, and the semilocal search for the defect's structures."]}}